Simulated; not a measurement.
{"formula": "SrZnAl3", "space_group": "Cmcm", "property": "orbital make-up of the electronic states", "method": {"name": "r²SCAN, with Löwdin's projections of the states", "program": "our DFT code", "known_error": "In our tests on 61 crystals, our DFT code and VASP agreed within 0.05 eV on a centre and 1 point on a share nine times in ten, but another choice of orbitals often changes a share by 10 to 60% of itself, and typically moves a centre by 0.1 eV, or by 0.3 for an early metal's d and 0.7 for a metal's p."}, "notes": ["Our DFT code projects the states on free atoms' orbitals, made orthogonal by Löwdin's method, and our own script averages over energy, so counts and shares are approximate.", "A shell's centre is the mean energy of the middle 80% of its filled states, over all its element's atoms, and its marks are the means around their 10% and 90% points. Its count includes its share of the bonds, so a formally empty shell has one too.", "In our tests against measurement (in arXiv:1505.05245 and arXiv:2007.11150), r²SCAN put the d states of Zn and Cd 1.6 to 3.2 eV too high.", "Energies are from the Fermi level, and states are counted down to −17 eV. A shell may have gaps between its marks, so its centre is a mean and needn't be a level. Weight in a distant band can pull a mark far out, and the centre too.", "Densities of states are of both spins, and are converged to about 5%, except beside narrow peaks and in dips. Those at the Fermi level are averaged over about 0.1 eV, so beside a steep edge they take in its tail.", "The rest of the states lies in shells that aren't named, such as most elements' outer s, or in no orbital, as between the atoms. Most metals' empty p shells aren't projected on, so their neighbours' counts and shares take in part of that weight.", "The empty d shell of Sr is projected on for the shares, and not for the counts.", "The d shell of Sr is wide enough to take in part of the neighbours' states, so its weight at the Fermi level can be too high."], "structure": {"cell": {"a": 6.07, "b": 11.454, "c": 6.06}, "sites": [["Sr", "4c", 0, 0.2481, 0.25], ["Zn", "4c", 0, 0.6381, 0.25], ["Al", "4c", 0, 0.8622, 0.25], ["Al", "8e", 0.2589, 0, 0]], "relaxed_in": "r²SCAN", "starting_structure": "a calculated one from the Open Quantum Materials Database"}, "values": {"filled_shells": {"Zn 3d": {"electrons_per_atom": 9.9, "centre_eV": -7.58, "lower_mark_eV": -7.7, "upper_mark_eV": -7.4}, "Al 3p": {"electrons_per_atom": 2.6, "centre_eV": -2.84, "lower_mark_eV": -6.9, "upper_mark_eV": -0.6}}, "states_at_the_fermi_level_per_eV_per_atom": 0.26, "mean_states_per_eV_per_atom_in_ranges_from_the_fermi_level": {"−1.5 to 0 eV": 0.41, "−0.3 to 0 eV": 0.31, "0 to 0.3 eV": 0.19, "0 to 1.5 eV": 0.3}, "shares_at_the_fermi_level_percent": {"Al 3p": 53, "Sr 4d": 26, "Zn 3d": 1, "the rest": 20}, "states_at_the_fermi_level_per_eV_per_atom_of_its_element": {"Sr 4d": 0.34, "Zn 3d": 0.01, "Al 3p": 0.23}}, "ground_state": {"method": "r²SCAN", "program": "our DFT code", "energy_above_hull_meV_per_atom": 0, "magnetic_order": "none"}, "notes_on_the_results": {"notes": ["Within 1.5 eV of the Fermi level the density of states, per eV and atom and averaged over about 0.1 eV, is highest (0.61) at −1.45 eV. Within 1.5 eV of the Fermi level it is lowest (0.16) at +0.25 eV."]}, "run_times": {"this_property": ["Our DFT code, r²SCAN single point with density of states, 2 runs (10 atoms, 294 k-points, 1,584-point k-mesh for the density of states): 19 to 21 s each on 16 vCPUs (AMD EPYC).", "Of these, the runs added for the analysis of the shells (methods run: r²SCAN) used 5.1 vCPU-minutes.", "Of these, the runs added for the analysis of the Fermi level (methods run: r²SCAN) used 5.6 vCPU-minutes.", "A calculation may also rest on runs that weren't added for it."]}}